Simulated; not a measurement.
{"formula": "AgCl", "space_group": "Fm-3m", "property": "a calculation that gave no result", "of": "the paramagnet's gap, local moments and mass enhancement, from its d electrons' repulsion", "method": {"name": "DFT+DMFT, starting from the crystal as relaxed in r²SCAN", "program": "Quantum ESPRESSO 7.5", "settings": {"double_counting": "following", "bands": "pbesol", "kelvin": 600, "anion_u": true}, "in_general": "Dynamical mean-field theory solves open d shells' density–density repulsion by quantum Monte Carlo, without magnetic order, spin–orbit coupling or correlations between atoms. It starts from DFT, with a fixed U lowering anions' p levels. U is from linear response (±0.5 eV), and J 70% of the atom's. Gaps are mostly within 1 eV of measurement (Fe₂O₃'s is nearly doubled), γ within about threefold. Some Mott insulators stay metallic. This calculation starts from PBEsol's bands. In our tests its gaps on r²SCAN's and PBEsol's bands differed by up to about 0.8 eV, either way. On r²SCAN's its γ was lower in 9 of 10 metals, typically by 15%, and so further below measurement in 8. On r²SCAN's bands over a third of the high-spin oxides of Mn, Fe and Co didn't settle, and so got no values. On PBEsol's, the fluoride MnF₂'s gap is 2 to 4 eV too narrow. Quantum ESPRESSO gives the bands and U. TRIQS gives the orbitals and lattice sums, and w2dynamics the Monte Carlo, which TRIQS repeats. Our own scripts run the loop, fit the self-energy, and derive gaps, masses and γ."}, "notes": ["Its times may leave out other runs that it had begun."], "structure": {"cell": {"a": 5.545}, "sites": [["Ag", "4a", 0, 0, 0], ["Cl", "4b", 0.5, 0.5, 0.5]], "relaxed_in": "r²SCAN", "starting_structure": "a measured one from the Crystallography Open Database"}, "notes_on_the_results": {"notes": ["In PBEsol without spin, the d shell of Ag has under 0.25 states in the nearest 1.5 eV of the filled bands or of the empty ones. That is this method's cut-off, so it finds no open shell to correlate."]}, "run_times": {"this_calculation": ["Quantum ESPRESSO, PBEsol ground state with its orbital projections (2 atoms): 5 s on 16 vCPUs (Intel Xeon)."]}}